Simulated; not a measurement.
{"formula": "SrHgGeSe4", "space_group": "Ama2", "property": "electronic permittivity and Born charges", "method": {"name": "HSE06 perturbation theory, with the ions held, on the structure from r²SCAN+rVV10", "program": "dft", "known_error": "In our tests of HSE06 on 19 crystals without moments, the electronic permittivity was typically 2% from the measured one, and at worst 35% too low."}, "notes": ["The indices and the reflectance, at normal incidence, hold well below the gap and above the vibrations, and the polarisability is by Clausius and Mossotti's relation. A single permittivity is a mean over directions, and the single index and the reflectance follow from the mean electronic permittivity. The principal indices are listed lowest first, and the birefringence is their spread.", "Tensors have x along a and y in the plane of a and b, and a Born tensor is that of the atom at its site's listed position, with a row for each direction of the field. An element's sites are numbered in the structure's order.", "The structure's stability wasn't tested in HSE06.", "The values leave out spin–orbit coupling.", "The remaining notes are on the crystal's structure and ground state.", "The gap in r²SCAN+rVV10 is typically 20 to 30% too narrow, by our tests."], "caution": "Some of these results are doubtful; see the notes after them.", "values": {"electronic_permittivity": 6.43, "refractive_index": 2.54, "principal_refractive_indices": [2.336, 2.493, 2.763], "birefringence": 0.426, "reflectance_below_the_gap": 0.189, "electronic_polarisability_Å3_per_formula_unit": 29.9, "electronic_permittivity_tensor": [[5.46, 0, 0], [0, 6.21, 0], [0, 0, 7.63]], "born_charges_e": [{"site": "Sr", "mean": 2.64, "tensor": [[2.97, 0.14, 0], [0.28, 2.73, 0], [0, 0, 2.24]]}, {"site": "Hg", "mean": 2.51, "tensor": [[1.81, 0, 0], [0, 2.58, 0.26], [0, -0.44, 3.12]]}, {"site": "Ge", "mean": 2.7, "tensor": [[1.99, 0, 0], [0, 2.79, -0.89], [0, 0.21, 3.3]]}, {"site": "Se1", "mean": -1.95, "tensor": [[-1.56, 0, 0], [0, -1.83, 0.13], [0, -0.26, -2.46]]}, {"site": "Se2", "mean": -2.03, "tensor": [[-1.46, 0, 0], [0, -2.65, 0.17], [0, 0.27, -2.0]]}, {"site": "Se3", "mean": -1.93, "tensor": [[-1.88, 0.25, -0.22], [0.16, -1.81, 0.03], [0.24, -0.13, -2.1]]}]}, "structure": {"cell": {"a": 10.827, "b": 10.739, "c": 6.687}, "sites": [["Sr", "4a", 0, 0, 0], ["Hg", "4b", 0.25, 0.1675, 0.4406], ["Ge", "4b", 0.25, 0.2821, 0.9834], ["Se", "4b", 0.25, 0.0896, 0.8022], ["Se", "4b", 0.25, 0.4357, 0.7379], ["Se", "8c", 0.0755, 0.2709, 0.1973]], "relaxed_in": "r²SCAN+rVV10", "starting_structure": "a measured one from the Crystallography Open Database"}, "ground_state": {"method": "r²SCAN+rVV10", "program": "dft", "energy_above_hull_meV_per_atom": 0, "magnetic_order": "none"}, "notes_on_the_results": {"notes": ["Those differ slightly, which adds to the error of any difference between the runs, and can by itself fail a check.", "The field's k-mesh was a little too coarse. So HSE06's response is corrected by two thirds of the change that r²SCAN shows from that mesh to a converged one, since HSE06's electronic permittivity changed by about that share in our tests. Uncorrected, the mean electronic permittivity is 6.29.", "Where the gap without exact exchange is narrow or closed, as it is here, HSE06's electronic permittivity can be far off."]}, "run_times": {"this_property": ["HSE06 single point (14 atoms, 24 k-points): 61 s on 16 vCPUs (Intel Xeon).", "HSE06 DFPT permittivity and Born charges with their ground state (14 atoms, 24 k-points): 24 min on 32 vCPUs (Intel Xeon).", "r²SCAN DFPT permittivity and Born charges with their ground state (14 atoms, 24 k-points): 2.8 min on 16 vCPUs (Intel Xeon).", "r²SCAN DFPT permittivity and Born charges with their ground state (14 atoms, 75 k-points, further k-points of its own for the field's response): 64 s on 16 vCPUs (AMD EPYC).", "Together these used 14 vCPU-hours."]}}